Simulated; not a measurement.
{"formula": "CsAgZrSeS2", "space_group": "P2_1/m", "property": "spin–orbit splittings at the band edges", "method": {"name": "r²SCAN with spin–orbit coupling", "program": "dft", "known_error": "In our tests on 11 semiconductors with no atom heavier than tellurium, r²SCAN's split-off energies were typically 5% under the measured ones (in Carrier and Wei, arXiv:cond-mat/0403409), while its gaps are usually too narrow, and its spin splittings have had only one test against measurement (Sakano et al., arXiv:1205.3005)."}, "notes": ["The bands, and so the gap, were made self-consistent with spin–orbit coupling, with no atom moved.", "The crystal has an inversion, which with time reversal keeps every level twofold, so no band's spins are split.", "Coordinates of k are in the reciprocal axes of the conventional cell.", "The remaining notes are on the crystal's structure and ground state.", "r²SCAN+rVV10 puts Cu's and Ag's filled d levels too high, so such a compound's gap is typically 0.6 to 1.1 eV too narrow, and can close."], "values": {"r²SCAN_gap_without_the_coupling_eV": 0.67, "r²SCAN_gap_with_the_coupling_eV": 0.66, "valence_top_at": "Γ", "conduction_bottom_at": "zone-boundary point k = (0, 0, 0.5)", "valence_spin_splitting_meV": 0, "valence_spin_splitting_coefficient_α_eV_Å": 0, "conduction_spin_splitting_meV": 0, "conduction_spin_splitting_coefficient_α_eV_Å": 0}, "structure": {"cell": {"a": 8.762, "b": 3.889, "c": 10.118, "beta": 113.21}, "sites": [["Cs", "2e", 0.2414, 0.25, 0.261], ["Ag", "2e", 0.07, 0.25, 0.6073], ["Zr", "2e", 0.6831, 0.25, 0.1506], ["Se", "2e", 0.7368, 0.25, 0.428], ["S", "2e", 0.1292, 0.25, 0.8701], ["S", "2e", 0.5279, 0.25, 0.8727]], "relaxed_in": "r²SCAN+rVV10", "starting_structure": "a calculated one from the Open Quantum Materials Database"}, "ground_state": {"method": "r²SCAN+rVV10", "program": "dft", "energy_above_hull_meV_per_atom": 0, "magnetic_order": "none"}, "notes_on_the_results": {"notes": ["Without the coupling, neither edge is a threefold level that lies clear of the other bands, so no split-off energy is given."]}, "run_times": {"this_property": ["r²SCAN single point, 2 runs (12 atoms): 13 s (32 k-points) and 32 s (120 k-points) on 4 vCPUs (Intel Xeon).", "r²SCAN single point with band energies (12 atoms, 72 k-points, bands at 127 k-points): 9 s on 16 vCPUs (AMD EPYC).", "r²SCAN single point with band energies (12 atoms, 72 k-points, bands at 10 k-points): 31 s on 4 vCPUs (Intel Xeon).", "r²SCAN+SOC single point with band energies (12 atoms, 48 k-points, with a search for the band edges over many further k-points): 28 s on 16 vCPUs (Intel Xeon).", "Together these used 15 vCPU-minutes."]}}